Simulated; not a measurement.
{"what": "The least recoil energy that knocks Br off a surface, as in sputtering and in the ion step of plasma atomic layer etching", "surface": "bare Ge(100), with buckled dimers (p(2×2)), then modified (added Br: 8 in the cell, or 6.3 per nm²)", "kick": "It's given to the Br atom, along the outward normal.", "series": "Other records change the material, its ending, the modifier, its coverage, the kicked atoms or the angle.", "method": "Born–Oppenheimer molecular dynamics in plane-wave PAW DFT, with r²SCAN in VASP, a cutoff of 400 eV and no dipole correction. It has a shifted 2×2 mesh, Gaussian smearing of 0.08 eV, whose free energy it follows, and the PAW files Br, Ge and H.", "search": "The kicked atoms are given one common velocity, and the rest start still, at 0 K. Velocity Verlet moves them on VASP's forces, with no thermostat and a time step that keeps each move under about 0.1 Å. As bonds stretch, the electrons are solved again from spin-polarised starts, and a lower state is taken. A trial near the threshold then goes back to about where that state became the lower. The energy that it still gains is added to the outward motion of the kicked atoms and their ligands. A trial ends once the leading atom has turned back, or has come clear, with whatever it carries, by 2.5 Å more than the covalent radii's sum and at least 4 Å, or by 0.8 Å less once it's over the whole slab and pulled by under 0.2 eV/Å. One that does neither in 1.6 ps or 700 steps, or that nears the slab's next image, counts as not leaving. One that is clear counts as leaving if it has energy to spare. That is its kinetic energy along the normal, less the binding that remains and the numerical drift of the total energy, of which a hot molecule, or one with atoms that weren't kicked, is charged only its rise's share. The binding comes from the slab and the fragment calculated apart, each neutral and as it stands. Kicks are tried until one that takes it off and one that doesn't lie within 6%. That assumes that a stronger kick never does less, which can fail where the atom runs into others or can take them with it. Where that seemed likely, a weaker kick was tried too.", "limits": "This is one site and one direction, and counts only the first flight. What leaves is taken to be neutral, and the electrons stay in their lowest state that was found. Their total spin is free to change, which a real flight may be too quick for, and would then cost more. There are no vibrations, which would spread the threshold, and no spin–orbit coupling, which would lower it for a heavy open-shell atom. It isn't the ion energy at which sputtering begins, since an ion passes on only part of its energy, and that has to be turned outwards.", "check_against_measurements": "Three thresholds in r²SCAN were checked against electron-beam damage. A threshold's largest part is the energy to free an atom, which was checked by 24 elements' cohesive energies, without zero-point or spin–orbit terms. In r²SCAN those are a mean of 0.36 eV (6%) off, and the differences between elements 0.51 eV (25%), of which 94% have the right sign. The three thresholds meet the marks that were set beforehand, but those differences miss theirs, of 20%, so a comparison between elemental solids is rough. Its bonds to other elements weren't checked.", "slab": "Br₈Ge₅₆H₁₆, over 128 Å². The slab was cut from the bulk crystal, with 7 atomic layers and an H-capped back. The lowest 2 layers and their H are held. Of the surface before its modification: The p(2×2) buckling stands in for the real face's closely related c(4×2). The modified layer is the lowest, in r²SCAN+rVV10 in our DFT code, of those that learned potentials proposed after 8,039 trial structures. A plasma leaves a layer that is less ordered, and often thicker. Its lattice is r²SCAN+rVV10's, from our DFT code. Its free atoms were relaxed in r²SCAN in VASP, to a largest force of 0.03 eV/Å.", "threshold_in_r²SCAN": {"eV": 3.75, "between_eV": [3.736, 3.941], "found": "where the spare energy vanishes, by interpolation", "the_Br_leaves_just_above_it_as": "Br", "ratio_to_the_frozen_removal_energy": 1.19}, "the_kicked_atoms": {"about": "In r²SCAN, before the kick. Bonds are judged by distance, up to 1.25 times the covalent radii's sum, but none is counted between a compound's cations, and only one for an H on a non-metal. Bader's charges scatter by about 0.1 e between like atoms, and divide a bond between the host's own atoms unreliably.", "kicked_mass_Da": 79.9, "depth_of_the_Br_under_the_highest_atom_Å": 0.0, "bonds_to_the_rest_Å": {"Br–Ge": [2.31]}, "Bader_charges_e": {"the_kicked_Br": -0.4, "mean_of_the_atoms_that_hold_it": {"Ge": 0.39}}, "the_slab's_gap_on_these_k_points_eV": 1.27}, "frozen_removal_energy": {"about": "The energy to take the kicked atoms far away with every atom frozen, theirs and the slab's, as single points on the r²SCAN structure. The slab and the free atoms are each neutral, and each the lowest that a few starting spins led to. The other methods start from r²SCAN's electronic states, and only rVV10 has long-range dispersion. Nothing relaxes, so it's more than a desorption energy.", "eV": {"r²SCAN": 3.14, "r²SCAN+rVV10": 3.29, "PBEsol": 3.33, "RPBE": 2.73, "HSE06": 3.06}, "the_methods": "agree that it costs energy", "spread_eV": 0.6, "spread_%_of_r²SCAN's": 19.2, "moments_in_r²SCAN_μB": {"free Br": 1, "the slab that is left": 1.0}}, "trials_in_r²SCAN": [{"kick_eV": 3.736, "outcome": "Br comes clear, but would fall back", "after_fs": 193, "steps_calculated": 44, "highest_rise_Å": 2.83, "kinetic_energy_along_the_normal_eV": 0.22, "binding_that_remains_eV": 0.22, "spare_eV": -0.02, "gained_by_changes_of_spin_state_eV": 0.03, "drift_of_the_total_energy_%_of_the_kick": 0.3}, {"kick_eV": 3.941, "outcome": "Br leaves", "after_fs": 165, "steps_calculated": 38, "highest_rise_Å": 2.85, "kinetic_energy_along_the_normal_eV": 0.45, "binding_that_remains_eV": 0.22, "spare_eV": 0.21, "gained_by_changes_of_spin_state_eV": 0.03, "drift_of_the_total_energy_%_of_the_kick": 0.5}, {"kick_eV": 4.702, "outcome": "Br leaves", "after_fs": 126, "steps_calculated": 34, "highest_rise_Å": 2.92, "kinetic_energy_along_the_normal_eV": 1.31, "binding_that_remains_eV": 0.23, "spare_eV": 1.06, "gained_by_changes_of_spin_state_eV": 0.02, "drift_of_the_total_energy_%_of_the_kick": 0.4}], "the_slowest_flight_that_left": {"about": "In r²SCAN, after the kick of 3.941 eV. The rise, the kinetic energy and the pull are along the normal, for the centre of mass of the kicked atoms with any ligands that hung on them, less any that have broken away. Their moment is that within the PAW spheres, which hold only part of it.", "columns": ["fs", "rise_Å", "kinetic_energy_eV", "the_cell's_potential_energy_eV", "pull_back_eV_per_Å", "moment_μB"], "rows": [[17.28, 0.51, 3.19, 0.73, 2.1, 0.0], [38.39, 1.04, 2.12, 1.64, 1.84, 0.0], [64.73, 1.57, 1.26, 2.4, 1.42, 0.0], [98.61, 2.08, 0.74, 2.9, 0.66, 0.4], [134.61, 2.52, 0.54, 3.02, 0.32, 0.5]], "hardest_pull_eV_per_Å": 2.11, "at_a_rise_of_Å": 0.6, "as_Br_comes_clear": {"angle_from_the_normal_deg": 18, "kinetic_energy_of_its_sideways_motion_eV": 0.05, "kinetic_energy_of_the_slab_eV": 0.27, "largest_move_of_an_atom_of_the_slab_Å": 0.8}}, "least_energy_of_a_particle_that_could_give_the_kick": {"about": "By the kinematics of one elastic head-on collision, from the r²SCAN threshold. They hold only for one direct hit from behind the atom, as by an electron that has crossed a thin foil, and aren't thresholds for a plasma's ions.", "an_ion_eV": {"He": 20.6, "Ne": 5.83, "Ar": 4.22, "Kr": 3.75, "Xe": 3.99}, "an_electron_keV": 122.0}, "tests_of_the_method": {"The frozen removal energy in r²SCAN on a Γ-centred 3×3 mesh": {"eV": 3.14, "difference_eV": 0.0, "difference_%": 0.0}}, "structure": {"about": "In Å, with atoms counted from 0.", "cell": [[11.313, 0.0, 0.0], [0.0, 11.313, 0.0], [0.0, 0.0, 25.4]], "symbols": ["Ge", "Ge", "Ge", "Ge", "Ge", "Ge", "Ge", "Ge", "Ge", "Ge", "Ge", "Ge", "Ge", "Ge", "Ge", "Ge", "H", "H", "H", "H", "H", "H", "H", "H", "H", "H", "H", "H", "H", "H", "H", "H", "Ge", "Ge", "Ge", "Ge", "Ge", "Ge", "Ge", "Ge", "Ge", "Ge", "Ge", "Ge", "Ge", "Ge", "Ge", "Ge", "Ge", "Ge", "Ge", "Ge", "Ge", "Ge", "Ge", "Ge", "Ge", "Ge", "Ge", "Ge", "Ge", "Ge", "Ge", "Ge", "Ge", "Ge", "Ge", "Ge", "Ge", "Ge", "Ge", "Ge", "Br", "Br", "Br", "Br", "Br", "Br", "Br", "Br"], "positions": [[8.485, 5.657, 2.938], [0.0, 8.485, 2.938], [8.485, 0.0, 2.938], [0.0, 2.828, 2.938], [2.828, 5.657, 2.938], [5.657, 8.485, 2.938], [2.828, 0.0, 2.938], [5.657, 2.828, 2.938], [9.899, 4.243, 4.352], [1.414, 7.071, 4.352], [9.899, 9.899, 4.352], [1.414, 1.414, 4.352], [4.243, 4.243, 4.352], [7.071, 7.071, 4.352], [4.243, 9.899, 4.352], [7.071, 1.414, 4.352], [7.63, 4.815, 2.007], [9.34, 6.498, 2.007], [0.842, 9.34, 2.007], [10.472, 7.63, 2.007], [7.648, 10.459, 2.0], [9.322, 0.855, 2.0], [10.459, 1.992, 2.0], [0.855, 3.665, 2.0], [1.992, 4.802, 2.0], [3.665, 6.511, 2.0], [4.802, 7.648, 2.0], [6.511, 9.322, 2.0], [1.974, 10.472, 2.007], [3.683, 0.842, 2.007], [4.815, 1.974, 2.007], [6.498, 3.683, 2.007], [0.016, 5.641, 5.764], [2.848, 8.465, 5.763], [11.297, 0.017, 5.763], [2.808, 2.849, 5.763], [5.64, 5.674, 5.763], [8.464, 8.506, 5.763], [5.673, 11.298, 5.764], [8.505, 2.809, 5.763], [1.413, 4.245, 7.251], [4.244, 7.071, 7.251], [1.416, 9.899, 7.105], [4.241, 1.417, 7.105], [7.073, 4.242, 7.105], [9.897, 7.074, 7.105], [7.07, 9.902, 7.251], [9.901, 1.414, 7.251], [2.829, 5.658, 8.712], [5.658, 8.486, 8.712], [2.828, 0.001, 8.484], [5.657, 2.83, 8.484], [8.485, 5.658, 8.484], [11.313, 8.487, 8.484], [8.486, 0.001, 8.712], [0.001, 2.83, 8.712], [4.307, 4.179, 10.033], [7.135, 7.008, 10.033], [4.178, 9.964, 10.032], [7.007, 1.479, 10.032], [9.835, 4.307, 10.032], [1.35, 7.136, 10.032], [9.964, 9.836, 10.033], [1.478, 1.351, 10.034], [6.18, 5.134, 11.295], [9.009, 7.962, 11.294], [5.134, 0.523, 11.294], [7.962, 3.352, 11.294], [10.791, 6.18, 11.294], [2.305, 9.009, 11.294], [0.523, 10.791, 11.295], [3.352, 2.305, 11.294], [5.642, 5.671, 13.475], [5.671, -0.015, 13.474], [2.843, 8.47, 13.473], [2.814, 2.843, 13.474], [8.5, 2.814, 13.474], [8.47, 8.499, 13.474], [-0.015, 11.327, 13.475], [11.328, 5.642, 13.474]], "held_atoms": [0, 1, 2, 3, 4, 5, 6, 7, 8, 9, 10, 11, 12, 13, 14, 15, 16, 17, 18, 19, 20, 21, 22, 23, 24, 25, 26, 27, 28, 29, 30, 31], "kicked_atoms": [72], "direction_of_the_kick": [0, 0, 1], "moves_of_over_0.2_Å_by_the_end_of_the_trial_at_3.941_eV": {"Ge 56": [0.19, 0.16, 0.22], "Ge 57": [-0.16, -0.19, 0.22], "Ge 64": [-0.13, 0.13, 0.78], "Ge 67": [-0.15, 0.15, 0.21], "Br 72": [0.31, -0.31, 2.85]}}, "run_times": ["r²SCAN relaxation in VASP (80 atoms): 494 s on 32 vCPUs (AMD EPYC).", "single point in VASP (r²SCAN), 7 runs (79 to 80 atoms): 65 to 315 s each on 32 vCPUs (AMD EPYC, Intel Xeon).", "single points of a free atom or molecule in VASP, in several spin states (r²SCAN) (1 atoms): 54 s on 16 vCPUs (AMD EPYC).", "a leg of a r²SCAN trajectory in VASP, 3 runs (80 atoms): 2,917 to 3,889 s each on 32 vCPUs (AMD EPYC, Intel Xeon).", "single points in VASP (r²SCAN, r²SCAN+rVV10, PBEsol, RPBE), 2 runs (79 to 80 atoms): 228 to 364 s each on 32 vCPUs (AMD EPYC).", "single points of a free atom or molecule in VASP, in several spin states (r²SCAN, r²SCAN+rVV10, PBEsol, RPBE) (1 atoms): 83 s on 16 vCPUs (AMD EPYC).", "r²SCAN single point in VASP, with Bader's charges by critic2 (80 atoms): 136 s on 32 vCPUs (AMD EPYC).", "single points in VASP (r²SCAN, HSE06), 2 runs (79 to 80 atoms): 1,425 to 2,980 s each on 32 vCPUs (AMD EPYC, Intel Xeon).", "single points of a free atom or molecule in VASP, in several spin states (r²SCAN, HSE06) (1 atoms): 62 s on 16 vCPUs (Intel Xeon)."]}